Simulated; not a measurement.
{"formula": "SrZr(BO3)2", "space_group": "R-3", "property": "effective masses", "method": {"name": "r²SCAN without spin–orbit coupling or phonons, as the bare bands' conductivity masses, averaged over each edge's carriers at 300 K", "program": "The DFT code and BoltzTraP2 26.3.1", "known_error": "In our tests against HSE06 with spin–orbit coupling, r²SCAN's mean masses were 8% off for the electrons of 12 semiconductors and 13% off for the holes of nine, which were mostly too light."}, "notes": ["A carrier's mass is the harmonic mean over directions.", "The distance to the next band is the least at one k-point, among the states within 0.1 eV of the edge.", "Coordinates of k are in the reciprocal axes of the conventional cell.", "The remaining notes are on the crystal's structure and ground state.", "The gap in r²SCAN is typically 20 to 30% too narrow, by our tests."], "structure": {"cell": {"a": 5.049, "c": 16.655}, "sites": [["Sr", "3a", 0, 0, 0], ["Zr", "3b", 0, 0, 0.5], ["B", "6c", 0, 0, 0.2401], ["O", "18f", 0.0375, 0.4268, 0.908]], "relaxed_in": "r²SCAN", "starting_structure": "a calculated one, made by putting other elements into a structure from the Materials Project or the Crystallography Open Database and relaxing it with the learned potential PET-OMat"}, "values": {"electron_mass_mₑ": 2.4, "electron_masses_by_direction_mₑ": {"in the ab plane": 2.0, "along c": 3.6}, "electron_density_of_states_mass_mₑ": 4.7, "effective_density_of_conduction_states_at_300_K_per_cm3": 2.6e+20, "conduction_bottom_at": "zone-boundary point k = (0, 0.5, 1)", "distance_to_the_next_conduction_band_eV": 0.2, "hole_mass_mₑ": 2.4, "hole_masses_by_direction_mₑ": {"in the ab plane": 1.9, "along c": 4.4}, "hole_density_of_states_mass_mₑ": 5.1, "effective_density_of_valence_states_at_300_K_per_cm3": 2.9e+20, "valence_top_at": "zone-boundary point k = (0, 0.5, 1)", "distance_to_the_next_valence_band_eV": 0.24}, "ground_state": {"method": "r²SCAN", "program": "dft", "energy_above_hull_meV_per_atom": 0, "magnetic_order": "none"}, "run_times": {"this_property": ["r²SCAN single point with band energies, 2 runs (10 atoms, 81 k-points): 11 s (bands at 75 k-points) and 13 s (bands at 78 k-points) on 4 vCPUs (AMD EPYC).", "r²SCAN single point with band energies, 3 runs (10 atoms, 81 k-points): from 8 s to 10 s (both of those: bands at 320 k-points) on 16 vCPUs (AMD EPYC), summing to 27 s.", "BoltzTraP2, band interpolation and Boltzmann transport (10 atoms, 5 bands, 420 irreducible k-points): 14 s on 4 vCPUs (AMD EPYC).", "Together these used 9.7 vCPU-minutes."]}}